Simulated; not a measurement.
{"material": "amorphous Ca₀.₆Sc₀.₄O₁.₂ on GaN", "family": "amorphous insulators on GaN and silicon carbide", "design": {"channel": "GaN", "host": "Ca", "guest": "Sc", "share": 0.4, "nitrogen": 0}, "what": "one periodic stack of amorphous Ca₀.₆Sc₀.₄O₁.₂ and GaN(0001), with two interfaces", "formula": "Ca30Ga120Sc20H18N120O69", "method": "Quenched from the melt with the learned potential PET-MAD, and partly relaxed in r²SCAN with the channel's inner planes held. The barriers use this stack's line-up, HSE06 edges for the channel, and dielectric-dependent PBE0 edges for the vibrating glass. The channel is two mirrored halves, whose backs are capped with hydrogen and face each other across a gap.", "check_against_measurements": {"summary": "Barriers for holes were compared with 18 photoemission values from three groups, mostly of simple oxides on GaN. A change of insulator within one group's values was 0.63 eV off, against 1.03 eV for predicting no change, but among the metal oxides alone it was hardly better than predicting no change. Barriers for electrons failed the same check (1.6 eV off, no better than no change), and oxynitrides, the interface's own dipole and the other properties are unchecked.", "properties": {"barrier for holes": {"bar": "missed, with an error in a change of 0.63 eV, where 0.5 was allowed and predicting no change gives 1.03", "least_change_taken_as_resolved": "0.65 eV"}}, "failed": {"barrier for electrons": "an error in a change of 1.63 eV, against a bar of 0.50 and 1.60 for predicting no change"}}, "known_limit": "Against 12 measured cases on GaN and SiC, ten of this method's conduction edges were within about 0.8 eV, as often high as low. MgO's was about 3 eV too low, and that of an oxide of Al and Ti 1.5 eV too high. So a change in the barrier for electrons between insulators was no better than predicting none.", "caveats": ["By our own rule, a cell is partly crystallised if its cations' strongest Bragg peak is over half a perfect crystal's. Glassy ones have 0.15 to 0.4 of it, and some lie between.", "The hybrid's gaps of these glasses can miss those of real films by about 2 eV either way. Silica's is 9.9 eV against a measured 8.9 (Afanas'ev and Stesmans, 2000), and MgO's barriers on GaN are 2.3 eV for holes and 0.1 for electrons, against a measured 1.2 and 2.8 (Supardan and colleagues, 2019)."], "quench_ps": 13.8, "partly_crystallised": false, "strongest_bragg_peak_of_the_cations": 0.336, "barriers_ev": {"electrons": 1.309, "holes": 1.055}, "r2scan_gap_at_one_k_point_ev": 2.076, "largest_force_left_ev_angstrom": 0.138, "structure_from_learned_potential": {"lattice_angstrom": [[9.567, 5.524, 0.0], [-9.567, 5.524, 0.0], [0.0, 0.0, 48.205]], "sites_fractional": [["Ga", 0.9978, 0.4995, 0.5743], ["Ga", 0.1673, 0.8351, 0.5846], ["Ga", 0.9972, 0.9953, 0.5728], ["Ga", 0.1691, 0.3322, 0.5819], ["Ga", 0.3335, 0.6636, 0.583], ["Ga", 0.3302, 0.1625, 0.5831], ["Ga", 0.5028, 0.4958, 0.5829], ["Ga", 0.6666, 0.8309, 0.5836], ["Ga", 0.4955, 0.9931, 0.5822], ["Ga", 0.6597, 0.3201, 0.5836], ["Ga", 0.8316, 0.6634, 0.5835], ["Ga", 0.8342, 0.1658, 0.583], ["N", 0.1663, 0.6674, 0.569], ["N", 0.3306, 0.9979, 0.5687], ["N", 0.1647, 0.1644, 0.5679], ["N", 0.3355, 0.4978, 0.5691], ["N", 0.4986, 0.828, 0.5687], ["N", 0.4975, 0.3282, 0.5689], ["N", 0.6668, 0.6639, 0.5693], ["N", 0.8313, 0.9981, 0.5678], ["N", 0.6659, 0.159, 0.5687], ["N", 0.827, 0.4929, 0.5688], ["N", 0.9993, 0.8284, 0.5685], ["N", 0.0023, 0.3334, 0.5685], ["Ga", 0.1692, 0.6691, 0.5278], ["Ga", 0.3334, 0.0002, 0.5287], ["Ga", 0.1691, 0.1684, 0.5271], ["Ga", 0.3348, 0.5007, 0.5286], ["Ga", 0.5, 0.8329, 0.5286], ["Ga", 0.4998, 0.3329, 0.5287], ["Ga", 0.6662, 0.6665, 0.5289], ["Ga", 0.8301, 0.9994, 0.5273], ["Ga", 0.6661, 0.1656, 0.5286], ["Ga", 0.8299, 0.4985, 0.5278], ["Ga", 0.0002, 0.83, 0.5275], ["Ga", 0.0002, 0.3314, 0.5275], ["N", 0.0, 0.5, 0.5149], ["N", 0.1667, 0.8333, 0.5149], ["N", 0.0, 0.0, 0.5149], ["N", 0.1667, 0.3333, 0.5149], ["N", 0.3333, 0.6667, 0.5149], ["N", 0.3333, 0.1667, 0.5149], ["N", 0.5, 0.5, 0.5149], ["N", 0.6667, 0.8333, 0.5149], ["N", 0.5, 0.0, 0.5149], ["N", 0.6667, 0.3333, 0.5149], ["N", 0.8333, 0.6667, 0.5149], ["N", 0.8333, 0.1667, 0.5149], ["Ga", 0.0, 0.5, 0.4743], ["Ga", 0.1667, 0.8333, 0.4743], ["Ga", 0.0, 0.0, 0.4743], ["Ga", 0.1667, 0.3333, 0.4743], ["Ga", 0.3333, 0.6667, 0.4743], ["Ga", 0.3333, 0.1667, 0.4743], ["Ga", 0.5, 0.5, 0.4743], ["Ga", 0.6667, 0.8333, 0.4743], ["Ga", 0.5, 0.0, 0.4743], ["Ga", 0.6667, 0.3333, 0.4743], ["Ga", 0.8333, 0.6667, 0.4743], ["Ga", 0.8333, 0.1667, 0.4743], ["N", 0.1667, 0.6667, 0.461], ["N", 0.3333, 1.0, 0.461], ["N", 0.1667, 0.1667, 0.461], ["N", 0.3333, 0.5, 0.461], ["N", 0.5, 0.8333, 0.461], ["N", 0.5, 0.3333, 0.461], ["N", 0.6667, 0.6667, 0.461], ["N", 0.8333, 1.0, 0.461], ["N", 0.6667, 0.1667, 0.461], ["N", 0.8333, 0.5, 0.461], ["N", 0.0, 0.8333, 0.461], ["N", 1.0, 0.3333, 0.461], ["Ga", 0.1667, 0.6667, 0.4204], ["Ga", 0.3333, 1.0, 0.4204], ["Ga", 0.1667, 0.1667, 0.4204], ["Ga", 0.3333, 0.5, 0.4204], ["Ga", 0.5, 0.8333, 0.4204], ["Ga", 0.5, 0.3333, 0.4204], ["Ga", 0.6667, 0.6667, 0.4204], ["Ga", 0.8333, 1.0, 0.4204], ["Ga", 0.6667, 0.1667, 0.4204], ["Ga", 0.8333, 0.5, 0.4204], ["Ga", 0.0, 0.8333, 0.4204], ["Ga", 1.0, 0.3333, 0.4204], ["N", 0.0, 0.5, 0.4071], ["N", 0.1667, 0.8333, 0.4071], ["N", 0.0, 0.0, 0.4071], ["N", 0.1667, 0.3333, 0.4071], ["N", 0.3333, 0.6667, 0.4071], ["N", 0.3333, 0.1667, 0.4071], ["N", 0.5, 0.5, 0.4071], ["N", 0.6667, 0.8333, 0.4071], ["N", 0.5, 0.0, 0.4071], ["N", 0.6667, 0.3333, 0.4071], ["N", 0.8333, 0.6667, 0.4071], ["N", 0.8333, 0.1667, 0.4071], ["Ga", 0.0, 0.5, 0.3665], ["Ga", 0.1667, 0.8333, 0.3665], ["Ga", 0.0, 0.0, 0.3665], ["Ga", 0.1667, 0.3333, 0.3665], ["Ga", 0.3333, 0.6667, 0.3665], ["Ga", 0.3333, 0.1667, 0.3665], ["Ga", 0.5, 0.5, 0.3665], ["Ga", 0.6667, 0.8333, 0.3665], ["Ga", 0.5, 0.0, 0.3665], ["Ga", 0.6667, 0.3333, 0.3665], ["Ga", 0.8333, 0.6667, 0.3665], ["Ga", 0.8333, 0.1667, 0.3665], ["N", 0.1667, 0.6667, 0.3533], ["N", 0.3333, 1.0, 0.3533], ["N", 0.1667, 0.1667, 0.3533], ["N", 0.3333, 0.5, 0.3533], ["N", 0.5, 0.8333, 0.3533], ["N", 0.5, 0.3333, 0.3533], ["N", 0.6667, 0.6667, 0.3533], ["N", 0.8333, 1.0, 0.3533], ["N", 0.6667, 0.1667, 0.3533], ["N", 0.8333, 0.5, 0.3533], ["N", 0.0, 0.8333, 0.3533], ["N", 1.0, 0.3333, 0.3533], ["H", 0.3333, 1.0, 0.3321], ["H", 0.1667, 0.1667, 0.3321], ["H", 0.3333, 0.5, 0.3321], ["H", 0.5, 0.8333, 0.3321], ["H", 0.6667, 0.6667, 0.3321], ["H", 0.6667, 0.1667, 0.3321], ["H", 0.8333, 0.5, 0.3321], ["H", 0.0, 0.8333, 0.3321], ["H", 1.0, 0.3333, 0.3321], ["Ga", 0.9982, 0.4963, 0.0008], ["Ga", 0.1718, 0.834, 0.9996], ["Ga", 0.0065, 0.9988, 0.0012], ["Ga", 0.1686, 0.3305, 0.9987], ["Ga", 0.3367, 0.6677, 0.9991], ["Ga", 0.3372, 0.1653, 0.0012], ["Ga", 0.5021, 0.5, 0.0016], ["Ga", 0.6731, 0.835, 0.9993], ["Ga", 0.508, 0.0048, 0.9999], ["Ga", 0.6707, 0.3327, 0.0003], ["Ga", 0.8378, 0.6673, 0.9989], ["Ga", 0.8409, 0.1678, 0.0001], ["N", 0.1696, 0.6652, 0.0126], ["N", 0.339, 0.9996, 0.0136], ["N", 0.1716, 0.1682, 0.014], ["N", 0.3337, 0.5005, 0.0127], ["N", 0.5038, 0.8342, 0.0123], ["N", 0.5044, 0.334, 0.0137], ["N", 0.6707, 0.6676, 0.0131], ["N", 0.8376, 0.9992, 0.0133], ["N", 0.673, 0.1681, 0.0135], ["N", 0.8331, 0.4997, 0.0139], ["N", 0.0048, 0.831, 0.0136], ["N", 0.0051, 0.3325, 0.0137], ["Ga", 0.1671, 0.6665, 0.0534], ["Ga", 0.334, 0.9997, 0.0539], ["Ga", 0.1673, 0.1674, 0.054], ["Ga", 0.3326, 0.4999, 0.0535], ["Ga", 0.5005, 0.8333, 0.0533], ["Ga", 0.5008, 0.3333, 0.0541], ["Ga", 0.6679, 0.6673, 0.0536], ["Ga", 0.8338, 0.9999, 0.0537], ["Ga", 0.6677, 0.167, 0.0538], ["Ga", 0.833, 0.5002, 0.0539], ["Ga", 0.0005, 0.8326, 0.0538], ["Ga", 0.0009, 0.3331, 0.0538], ["N", 0.0, 0.5, 0.0672], ["N", 0.1667, 0.8333, 0.0672], ["N", 0.0, 0.0, 0.0672], ["N", 0.1667, 0.3333, 0.0672], ["N", 0.3333, 0.6667, 0.0672], ["N", 0.3333, 0.1667, 0.0672], ["N", 0.5, 0.5, 0.0672], ["N", 0.6667, 0.8333, 0.0672], ["N", 0.5, 0.0, 0.0672], ["N", 0.6667, 0.3333, 0.0672], ["N", 0.8333, 0.6667, 0.0672], ["N", 0.8333, 0.1667, 0.0672], ["Ga", 0.0, 0.5, 0.1078], ["Ga", 0.1667, 0.8333, 0.1078], ["Ga", 0.0, 0.0, 0.1078], ["Ga", 0.1667, 0.3333, 0.1078], ["Ga", 0.3333, 0.6667, 0.1078], ["Ga", 0.3333, 0.1667, 0.1078], ["Ga", 0.5, 0.5, 0.1078], ["Ga", 0.6667, 0.8333, 0.1078], ["Ga", 0.5, 0.0, 0.1078], ["Ga", 0.6667, 0.3333, 0.1078], ["Ga", 0.8333, 0.6667, 0.1078], ["Ga", 0.8333, 0.1667, 0.1078], ["N", 0.1667, 0.6667, 0.121], ["N", 0.3333, 1.0, 0.121], ["N", 0.1667, 0.1667, 0.121], ["N", 0.3333, 0.5, 0.121], ["N", 0.5, 0.8333, 0.121], ["N", 0.5, 0.3333, 0.121], ["N", 0.6667, 0.6667, 0.121], ["N", 0.8333, 1.0, 0.121], ["N", 0.6667, 0.1667, 0.121], ["N", 0.8333, 0.5, 0.121], ["N", 0.0, 0.8333, 0.121], ["N", 1.0, 0.3333, 0.121], ["Ga", 0.1667, 0.6667, 0.1616], ["Ga", 0.3333, 1.0, 0.1616], ["Ga", 0.1667, 0.1667, 0.1616], ["Ga", 0.3333, 0.5, 0.1616], ["Ga", 0.5, 0.8333, 0.1616], ["Ga", 0.5, 0.3333, 0.1616], ["Ga", 0.6667, 0.6667, 0.1616], ["Ga", 0.8333, 1.0, 0.1616], ["Ga", 0.6667, 0.1667, 0.1616], ["Ga", 0.8333, 0.5, 0.1616], ["Ga", 0.0, 0.8333, 0.1616], ["Ga", 1.0, 0.3333, 0.1616], ["N", 0.0, 0.5, 0.1749], ["N", 0.1667, 0.8333, 0.1749], ["N", 0.0, 0.0, 0.1749], ["N", 0.1667, 0.3333, 0.1749], ["N", 0.3333, 0.6667, 0.1749], ["N", 0.3333, 0.1667, 0.1749], ["N", 0.5, 0.5, 0.1749], ["N", 0.6667, 0.8333, 0.1749], ["N", 0.5, 0.0, 0.1749], ["N", 0.6667, 0.3333, 0.1749], ["N", 0.8333, 0.6667, 0.1749], ["N", 0.8333, 0.1667, 0.1749], ["Ga", 0.0, 0.5, 0.2155], ["Ga", 0.1667, 0.8333, 0.2155], ["Ga", 0.0, 0.0, 0.2155], ["Ga", 0.1667, 0.3333, 0.2155], ["Ga", 0.3333, 0.6667, 0.2155], ["Ga", 0.3333, 0.1667, 0.2155], ["Ga", 0.5, 0.5, 0.2155], ["Ga", 0.6667, 0.8333, 0.2155], ["Ga", 0.5, 0.0, 0.2155], ["Ga", 0.6667, 0.3333, 0.2155], ["Ga", 0.8333, 0.6667, 0.2155], ["Ga", 0.8333, 0.1667, 0.2155], ["N", 0.1667, 0.6667, 0.2288], ["N", 0.3333, 1.0, 0.2288], ["N", 0.1667, 0.1667, 0.2288], ["N", 0.3333, 0.5, 0.2288], ["N", 0.5, 0.8333, 0.2288], ["N", 0.5, 0.3333, 0.2288], ["N", 0.6667, 0.6667, 0.2288], ["N", 0.8333, 1.0, 0.2288], ["N", 0.6667, 0.1667, 0.2288], ["N", 0.8333, 0.5, 0.2288], ["N", 0.0, 0.8333, 0.2288], ["N", 1.0, 0.3333, 0.2288], ["H", 0.3333, 1.0, 0.2499], ["H", 0.1667, 0.1667, 0.2499], ["H", 0.3333, 0.5, 0.2499], ["H", 0.5, 0.8333, 0.2499], ["H", 0.6667, 0.6667, 0.2499], ["H", 0.6667, 0.1667, 0.2499], ["H", 0.8333, 0.5, 0.2499], ["H", 0.0, 0.8333, 0.2499], ["H", 1.0, 0.3333, 0.2499], ["O", 0.5087, 0.4867, 0.6219], ["O", 0.3342, 0.9463, 0.6782], ["O", 0.4989, 0.6819, 0.9025], ["O", 0.637, 0.1851, 0.6819], ["O", 0.3796, 0.247, 0.6808], ["O", 0.8047, 0.7317, 0.7411], ["O", 0.2727, 0.2749, 0.8486], ["O", 0.3728, 0.8889, 0.9016], ["O", 0.6525, 0.4109, 0.8072], ["Sc", 0.701, 0.1675, 0.9396], ["Ca", 0.8597, 0.9986, 0.9373], ["O", 0.8459, 0.6543, 0.6203], ["Sc", 0.2159, 0.11, 0.8109], ["O", 0.0641, 0.026, 0.911], ["O", 0.7017, 0.9691, 0.7111], ["Ca", 0.6479, 0.7967, 0.7424], ["O", 0.4941, 0.6128, 0.7718], ["Ca", 0.5445, 0.7582, 0.8097], ["Ca", 0.9921, 0.7556, 0.6542], ["O", 0.5261, 0.0177, 0.9608], ["O", 0.3162, 0.6521, 0.6207], ["O", 0.1696, 0.9413, 0.7883], ["Ca", 0.3144, 0.9166, 0.7583], ["Ca", 0.0132, 0.9025, 0.7555], ["Ca", 0.1591, 0.7789, 0.8189], ["O", 0.3471, 0.1761, 0.9632], ["O", 0.6423, 0.2918, 0.6205], ["O", 0.1678, 0.6894, 0.8589], ["O", 0.8534, 0.6656, 0.9611], ["Ca", 0.1416, 0.4859, 0.9387], ["O", 0.3781, 0.265, 0.7948], ["Ca", 0.1178, 0.3359, 0.8311], ["O", 0.7319, 0.0545, 0.9072], ["Sc", 0.5273, 0.2364, 0.7066], ["Ca", 0.7741, 0.6255, 0.8282], ["O", 0.6319, 0.4036, 0.7297], ["O", 0.8975, 0.2166, 0.731], ["O", 0.1766, 0.3208, 0.6198], ["Ca", 0.8806, 0.3461, 0.698], ["O", 0.2, 0.5062, 0.8926], ["O", 0.1415, 0.8525, 0.7284], ["O", 0.7403, 0.8055, 0.8318], ["Ca", 0.6699, 0.021, 0.6421], ["O", 0.3063, 0.1658, 0.6206], ["O", 0.6743, 0.9393, 0.7789], ["Ca", 0.1703, 0.6878, 0.7092], ["O", 0.7059, 0.0493, 0.8478], ["O", 0.4017, 0.7821, 0.7293], ["O", 0.6643, 0.3218, 0.9609], ["Ca", 0.0612, 0.2559, 0.7618], ["O", 0.9514, 0.6122, 0.8003], ["Ca", 0.6631, 0.8527, 0.8726], ["O", 0.1652, 0.3188, 0.9601], ["O", 0.6753, 0.828, 0.9606], ["Ca", 0.2283, 0.3398, 0.7032], ["O", 0.4917, 0.4973, 0.963], ["Sc", 0.5232, 0.6679, 0.9427], ["Sc", 0.9196, 0.0777, 0.7039], ["Ca", 0.5464, 0.4338, 0.7706], ["O", 0.006, 0.6173, 0.9148], ["O", 0.492, 0.082, 0.7326], ["Sc", 0.6883, 0.425, 0.8822], ["O", 0.6562, 0.4902, 0.9179], ["Sc", 0.3304, 0.7088, 0.8817], ["Sc", 0.4896, 0.3039, 0.8327], ["Ca", 0.2357, 0.1056, 0.8799], ["O", 0.3519, 0.6795, 0.9583], ["O", 0.9882, 0.973, 0.6746], ["O", 0.0275, 0.0004, 0.9638], ["O", 0.6807, 0.8465, 0.6207], ["Ca", 0.0304, 0.8237, 0.935], ["O", 0.2014, 0.4581, 0.738], ["Ca", 0.1872, 0.0169, 0.6967], ["Sc", 0.3363, 0.625, 0.7562], ["Sc", 0.3643, 0.8647, 0.9424], ["O", 0.9511, 0.3363, 0.8572], ["O", 0.2348, 0.6907, 0.7811], ["O", 0.352, 0.2745, 0.9125], ["Sc", 0.3435, 0.3395, 0.642], ["Sc", 0.1856, 0.1657, 0.9425], ["Ca", 0.8321, 0.3866, 0.823], ["O", 0.986, 0.3667, 0.7926], ["Ca", 0.4552, 0.129, 0.6455], ["O", 0.0102, 0.2511, 0.6776], ["Ca", 0.6964, 0.1074, 0.7507], ["O", 0.0861, 0.1117, 0.7281], ["O", 0.1685, 0.8383, 0.6219], ["Ca", 0.0094, 0.1163, 0.6396], ["O", 0.857, 0.5359, 0.8597], ["Sc", 0.505, 0.3481, 0.9427], ["O", 0.3248, 0.4737, 0.6672], ["O", 0.4553, 0.7831, 0.8492], ["Ca", 0.6962, 0.478, 0.6439], ["Ca", 0.3874, 0.4507, 0.8836], ["O", 0.1317, 0.6476, 0.6652], ["O", 0.5694, 0.474, 0.8571], ["Ca", 0.4756, 0.0019, 0.8571], ["Sc", 0.84, 0.5025, 0.9401], ["O", 0.8387, 0.1584, 0.962], ["Sc", 0.0266, 0.5405, 0.7727], ["O", 0.6152, 0.2427, 0.859], ["O", 0.473, 0.9719, 0.6197], ["Sc", 0.3073, 0.8075, 0.6451], ["O", 0.864, 0.1696, 0.6197], ["O", 0.4915, 0.837, 0.6667], ["O", 0.828, 0.5658, 0.6817], ["O", 0.9608, 0.5289, 0.7326], ["O", 0.2013, 0.8438, 0.9616], ["Ca", 0.8263, 0.0185, 0.8144], ["Ca", 0.5074, 0.6721, 0.6452], ["Sc", 0.0203, 0.5323, 0.8793], ["Sc", 0.8147, 0.5802, 0.7216], ["O", 0.0519, 0.1397, 0.8032], ["O", 0.9727, 0.4734, 0.9637], ["Sc", 0.5036, 0.9429, 0.6999], ["Ca", 0.14, 0.4676, 0.6463], ["O", 0.314, 0.0474, 0.8402], ["Sc", 0.7782, 0.197, 0.8765], ["O", 0.7818, 0.3283, 0.9086]]}, "structure_after_r2scan": {"lattice_angstrom": [[9.567, 5.524, 0.0], [-9.567, 5.524, 0.0], [0.0, 0.0, 48.205]], "sites_fractional": [["Ga", 0.9974, 0.5017, 0.5744], ["Ga", 0.1669, 0.8379, 0.5844], ["Ga", 0.9976, 0.9976, 0.5731], ["Ga", 0.1684, 0.335, 0.5821], ["Ga", 0.3326, 0.667, 0.5833], ["Ga", 0.3303, 0.1664, 0.5833], ["Ga", 0.5025, 0.4993, 0.5832], ["Ga", 0.6666, 0.8342, 0.5841], ["Ga", 0.4946, 0.9961, 0.5827], ["Ga", 0.6598, 0.3238, 0.5838], ["Ga", 0.8317, 0.6658, 0.5835], ["Ga", 0.833, 0.1684, 0.583], ["N", 0.1661, 0.67, 0.569], ["N", 0.3305, 0.0013, 0.5689], ["N", 0.1647, 0.1673, 0.568], ["N", 0.3351, 0.5008, 0.5694], ["N", 0.4985, 0.8313, 0.569], ["N", 0.4976, 0.332, 0.569], ["N", 0.6668, 0.6673, 0.5695], ["N", 0.8316, 0.0006, 0.5681], ["N", 0.6647, 0.162, 0.5689], ["N", 0.827, 0.4956, 0.5688], ["N", 0.9989, 0.8305, 0.5684], ["N", 0.0017, 0.3353, 0.5685], ["Ga", 0.1693, 0.6694, 0.528], ["Ga", 0.3336, 0.0007, 0.5288], ["Ga", 0.1693, 0.1689, 0.5273], ["Ga", 0.3348, 0.5011, 0.5289], ["Ga", 0.5001, 0.8335, 0.5289], ["Ga", 0.4998, 0.3335, 0.5289], ["Ga", 0.6661, 0.6668, 0.5291], ["Ga", 0.8301, 0.9996, 0.5275], ["Ga", 0.6656, 0.1659, 0.5288], ["Ga", 0.8296, 0.4988, 0.5279], ["Ga", 0.0001, 0.8303, 0.5276], ["Ga", 0.0002, 0.3317, 0.5276], ["N", 0.0, 0.5, 0.5149], ["N", 0.1667, 0.8333, 0.5149], ["N", 0.0, 0.0, 0.5149], ["N", 0.1667, 0.3333, 0.5149], ["N", 0.3333, 0.6667, 0.5149], ["N", 0.3333, 0.1667, 0.5149], ["N", 0.5, 0.5, 0.5149], ["N", 0.6667, 0.8333, 0.5149], ["N", 0.5, 0.0, 0.5149], ["N", 0.6667, 0.3333, 0.5149], ["N", 0.8333, 0.6667, 0.5149], ["N", 0.8333, 0.1667, 0.5149], ["Ga", 0.0, 0.5, 0.4743], ["Ga", 0.1667, 0.8333, 0.4743], ["Ga", 0.0, 0.0, 0.4743], ["Ga", 0.1667, 0.3333, 0.4743], ["Ga", 0.3333, 0.6667, 0.4743], ["Ga", 0.3333, 0.1667, 0.4743], ["Ga", 0.5, 0.5, 0.4743], ["Ga", 0.6667, 0.8333, 0.4743], ["Ga", 0.5, 0.0, 0.4743], ["Ga", 0.6667, 0.3333, 0.4743], ["Ga", 0.8333, 0.6667, 0.4743], ["Ga", 0.8333, 0.1667, 0.4743], ["N", 0.1667, 0.6667, 0.461], ["N", 0.3333, 1.0, 0.461], ["N", 0.1667, 0.1667, 0.461], ["N", 0.3333, 0.5, 0.461], ["N", 0.5, 0.8333, 0.461], ["N", 0.5, 0.3333, 0.461], ["N", 0.6667, 0.6667, 0.461], ["N", 0.8333, 1.0, 0.461], ["N", 0.6667, 0.1667, 0.461], ["N", 0.8333, 0.5, 0.461], ["N", 0.0, 0.8333, 0.461], ["N", 1.0, 0.3333, 0.461], ["Ga", 0.1667, 0.6667, 0.4204], ["Ga", 0.3333, 1.0, 0.4204], ["Ga", 0.1667, 0.1667, 0.4204], ["Ga", 0.3333, 0.5, 0.4204], ["Ga", 0.5, 0.8333, 0.4204], ["Ga", 0.5, 0.3333, 0.4204], ["Ga", 0.6667, 0.6667, 0.4204], ["Ga", 0.8333, 1.0, 0.4204], ["Ga", 0.6667, 0.1667, 0.4204], ["Ga", 0.8333, 0.5, 0.4204], ["Ga", 0.0, 0.8333, 0.4204], ["Ga", 1.0, 0.3333, 0.4204], ["N", 0.0, 0.5, 0.4071], ["N", 0.1667, 0.8333, 0.4071], ["N", 0.0, 0.0, 0.4071], ["N", 0.1667, 0.3333, 0.4071], ["N", 0.3333, 0.6667, 0.4071], ["N", 0.3333, 0.1667, 0.4071], ["N", 0.5, 0.5, 0.4071], ["N", 0.6667, 0.8333, 0.4071], ["N", 0.5, 0.0, 0.4071], ["N", 0.6667, 0.3333, 0.4071], ["N", 0.8333, 0.6667, 0.4071], ["N", 0.8333, 0.1667, 0.4071], ["Ga", 0.0, 0.5, 0.3665], ["Ga", 0.1667, 0.8333, 0.3665], ["Ga", 0.0, 0.0, 0.3665], ["Ga", 0.1667, 0.3333, 0.3665], ["Ga", 0.3333, 0.6667, 0.3665], ["Ga", 0.3333, 0.1667, 0.3665], ["Ga", 0.5, 0.5, 0.3665], ["Ga", 0.6667, 0.8333, 0.3665], ["Ga", 0.5, 0.0, 0.3665], ["Ga", 0.6667, 0.3333, 0.3665], ["Ga", 0.8333, 0.6667, 0.3665], ["Ga", 0.8333, 0.1667, 0.3665], ["N", 0.1667, 0.6667, 0.3533], ["N", 0.3333, 1.0, 0.3533], ["N", 0.1667, 0.1667, 0.3533], ["N", 0.3333, 0.5, 0.3533], ["N", 0.5, 0.8333, 0.3533], ["N", 0.5, 0.3333, 0.3533], ["N", 0.6667, 0.6667, 0.3533], ["N", 0.8333, 1.0, 0.3533], ["N", 0.6667, 0.1667, 0.3533], ["N", 0.8333, 0.5, 0.3533], ["N", 0.0, 0.8333, 0.3533], ["N", 1.0, 0.3333, 0.3533], ["H", 0.3333, 1.0, 0.3321], ["H", 0.1667, 0.1667, 0.3321], ["H", 0.3333, 0.5, 0.3321], ["H", 0.5, 0.8333, 0.3321], ["H", 0.6667, 0.6667, 0.3321], ["H", 0.6667, 0.1667, 0.3321], ["H", 0.8333, 0.5, 0.3321], ["H", 0.0, 0.8333, 0.3321], ["H", 1.0, 0.3333, 0.3321], ["Ga", 0.998, 0.4972, 0.0014], ["Ga", 0.1711, 0.8343, 0.9994], ["Ga", 0.0036, 1.0, 0.0012], ["Ga", 0.1659, 0.332, 0.9991], ["Ga", 0.3366, 0.6679, 0.9984], ["Ga", 0.3346, 0.1667, 0.001], ["Ga", 0.4983, 0.5006, 0.0025], ["Ga", 0.6702, 0.8346, 0.9984], ["Ga", 0.5047, 0.0048, 0.0001], ["Ga", 0.6665, 0.3348, 0.0009], ["Ga", 0.8355, 0.6687, 0.9993], ["Ga", 0.8368, 0.169, 0.0001], ["N", 0.1694, 0.6661, 0.0125], ["N", 0.3368, 0.001, 0.0134], ["N", 0.1693, 0.169, 0.0139], ["N", 0.3305, 0.5011, 0.0133], ["N", 0.5028, 0.8351, 0.0121], ["N", 0.5009, 0.3343, 0.0141], ["N", 0.6688, 0.6688, 0.0131], ["N", 0.8344, 0.9999, 0.0129], ["N", 0.6695, 0.1695, 0.0135], ["N", 0.8324, 0.5011, 0.0138], ["N", 0.0039, 0.8324, 0.0133], ["N", 0.0017, 0.3323, 0.0139], ["Ga", 0.1676, 0.6669, 0.0533], ["Ga", 0.3337, 1.0, 0.0538], ["Ga", 0.167, 0.1675, 0.0539], ["Ga", 0.3318, 0.5001, 0.0537], ["Ga", 0.5004, 0.8333, 0.0531], ["Ga", 0.5002, 0.3332, 0.0543], ["Ga", 0.6679, 0.6678, 0.0536], ["Ga", 0.8331, 0.9998, 0.0535], ["Ga", 0.6671, 0.167, 0.0539], ["Ga", 0.833, 0.5005, 0.0539], ["Ga", 0.0006, 0.8328, 0.0536], ["Ga", 0.0005, 0.3329, 0.0539], ["N", 0.0, 0.5, 0.0672], ["N", 0.1667, 0.8333, 0.0672], ["N", 0.0, 0.0, 0.0672], ["N", 0.1667, 0.3333, 0.0672], ["N", 0.3333, 0.6667, 0.0672], ["N", 0.3333, 0.1667, 0.0672], ["N", 0.5, 0.5, 0.0672], ["N", 0.6667, 0.8333, 0.0672], ["N", 0.5, 0.0, 0.0672], ["N", 0.6667, 0.3333, 0.0672], ["N", 0.8333, 0.6667, 0.0672], ["N", 0.8333, 0.1667, 0.0672], ["Ga", 0.0, 0.5, 0.1078], ["Ga", 0.1667, 0.8333, 0.1078], ["Ga", 0.0, 0.0, 0.1078], ["Ga", 0.1667, 0.3333, 0.1078], ["Ga", 0.3333, 0.6667, 0.1078], ["Ga", 0.3333, 0.1667, 0.1078], ["Ga", 0.5, 0.5, 0.1078], ["Ga", 0.6667, 0.8333, 0.1078], ["Ga", 0.5, 0.0, 0.1078], ["Ga", 0.6667, 0.3333, 0.1078], ["Ga", 0.8333, 0.6667, 0.1078], ["Ga", 0.8333, 0.1667, 0.1078], ["N", 0.1667, 0.6667, 0.121], ["N", 0.3333, 1.0, 0.121], ["N", 0.1667, 0.1667, 0.121], ["N", 0.3333, 0.5, 0.121], ["N", 0.5, 0.8333, 0.121], ["N", 0.5, 0.3333, 0.121], ["N", 0.6667, 0.6667, 0.121], ["N", 0.8333, 1.0, 0.121], ["N", 0.6667, 0.1667, 0.121], ["N", 0.8333, 0.5, 0.121], ["N", 0.0, 0.8333, 0.121], ["N", 1.0, 0.3333, 0.121], ["Ga", 0.1667, 0.6667, 0.1616], ["Ga", 0.3333, 1.0, 0.1616], ["Ga", 0.1667, 0.1667, 0.1616], ["Ga", 0.3333, 0.5, 0.1616], ["Ga", 0.5, 0.8333, 0.1616], ["Ga", 0.5, 0.3333, 0.1616], ["Ga", 0.6667, 0.6667, 0.1616], ["Ga", 0.8333, 1.0, 0.1616], ["Ga", 0.6667, 0.1667, 0.1616], ["Ga", 0.8333, 0.5, 0.1616], ["Ga", 0.0, 0.8333, 0.1616], ["Ga", 1.0, 0.3333, 0.1616], ["N", 0.0, 0.5, 0.1749], ["N", 0.1667, 0.8333, 0.1749], ["N", 0.0, 0.0, 0.1749], ["N", 0.1667, 0.3333, 0.1749], ["N", 0.3333, 0.6667, 0.1749], ["N", 0.3333, 0.1667, 0.1749], ["N", 0.5, 0.5, 0.1749], ["N", 0.6667, 0.8333, 0.1749], ["N", 0.5, 0.0, 0.1749], ["N", 0.6667, 0.3333, 0.1749], ["N", 0.8333, 0.6667, 0.1749], ["N", 0.8333, 0.1667, 0.1749], ["Ga", 0.0, 0.5, 0.2155], ["Ga", 0.1667, 0.8333, 0.2155], ["Ga", 0.0, 0.0, 0.2155], ["Ga", 0.1667, 0.3333, 0.2155], ["Ga", 0.3333, 0.6667, 0.2155], ["Ga", 0.3333, 0.1667, 0.2155], ["Ga", 0.5, 0.5, 0.2155], ["Ga", 0.6667, 0.8333, 0.2155], ["Ga", 0.5, 0.0, 0.2155], ["Ga", 0.6667, 0.3333, 0.2155], ["Ga", 0.8333, 0.6667, 0.2155], ["Ga", 0.8333, 0.1667, 0.2155], ["N", 0.1667, 0.6667, 0.2288], ["N", 0.3333, 1.0, 0.2288], ["N", 0.1667, 0.1667, 0.2288], ["N", 0.3333, 0.5, 0.2288], ["N", 0.5, 0.8333, 0.2288], ["N", 0.5, 0.3333, 0.2288], ["N", 0.6667, 0.6667, 0.2288], ["N", 0.8333, 1.0, 0.2288], ["N", 0.6667, 0.1667, 0.2288], ["N", 0.8333, 0.5, 0.2288], ["N", 0.0, 0.8333, 0.2288], ["N", 1.0, 0.3333, 0.2288], ["H", 0.3333, 1.0, 0.2499], ["H", 0.1667, 0.1667, 0.2499], ["H", 0.3333, 0.5, 0.2499], ["H", 0.5, 0.8333, 0.2499], ["H", 0.6667, 0.6667, 0.2499], ["H", 0.6667, 0.1667, 0.2499], ["H", 0.8333, 0.5, 0.2499], ["H", 0.0, 0.8333, 0.2499], ["H", 1.0, 0.3333, 0.2499], ["O", 0.5063, 0.4958, 0.6222], ["O", 0.3244, 0.9555, 0.6776], ["O", 0.4793, 0.7058, 0.9029], ["O", 0.6316, 0.2065, 0.6826], ["O", 0.3709, 0.258, 0.6807], ["O", 0.7929, 0.7508, 0.7408], ["O", 0.2685, 0.3007, 0.8487], ["O", 0.3568, 0.8981, 0.9017], ["O", 0.6427, 0.4463, 0.8077], ["Sc", 0.683, 0.173, 0.9405], ["Ca", 0.8508, 0.0101, 0.9368], ["O", 0.8454, 0.6581, 0.6203], ["Sc", 0.2026, 0.1318, 0.8108], ["O", 0.0481, 0.0335, 0.9111], ["O", 0.6934, 0.991, 0.7115], ["Ca", 0.6399, 0.8199, 0.7431], ["O", 0.4868, 0.642, 0.7732], ["Ca", 0.5377, 0.7912, 0.81], ["Ca", 0.9901, 0.7625, 0.6542], ["O", 0.5167, 0.0182, 0.961], ["O", 0.3131, 0.6601, 0.621], ["O", 0.16, 0.9681, 0.787], ["Ca", 0.3029, 0.9372, 0.758], ["Ca", 0.0027, 0.9221, 0.7545], ["Ca", 0.1484, 0.8081, 0.8196], ["O", 0.3403, 0.1822, 0.963], ["O", 0.6427, 0.302, 0.6208], ["O", 0.1498, 0.6984, 0.8575], ["O", 0.848, 0.6658, 0.9613], ["Ca", 0.1476, 0.4952, 0.9382], ["O", 0.3688, 0.2876, 0.7951], ["Ca", 0.1054, 0.3605, 0.834], ["O", 0.7219, 0.0784, 0.9069], ["Sc", 0.5206, 0.2569, 0.7069], ["Ca", 0.7646, 0.6588, 0.8292], ["O", 0.6214, 0.4247, 0.7302], ["O", 0.8917, 0.2404, 0.7308], ["O", 0.1714, 0.3273, 0.62], ["Ca", 0.8756, 0.3705, 0.6972], ["O", 0.1859, 0.5156, 0.8907], ["O", 0.1303, 0.8687, 0.7278], ["O", 0.7317, 0.8415, 0.8333], ["Ca", 0.6663, 0.0263, 0.6428], ["O", 0.3079, 0.1764, 0.6206], ["O", 0.6696, 0.9701, 0.779], ["Ca", 0.1605, 0.7025, 0.7098], ["O", 0.6766, 0.0758, 0.8479], ["O", 0.3927, 0.8024, 0.7299], ["O", 0.6571, 0.3335, 0.9616], ["Ca", 0.0499, 0.2799, 0.7628], ["O", 0.9399, 0.64, 0.8016], ["Ca", 0.6433, 0.8807, 0.8732], ["O", 0.1553, 0.3212, 0.9606], ["O", 0.6743, 0.8265, 0.9596], ["Ca", 0.2223, 0.3559, 0.7039], ["O", 0.4805, 0.4952, 0.9645], ["Sc", 0.5365, 0.6611, 0.9395], ["Sc", 0.9132, 0.1004, 0.7043], ["Ca", 0.5344, 0.4596, 0.7707], ["O", 0.9982, 0.6226, 0.9158], ["O", 0.4795, 0.0995, 0.732], ["Sc", 0.6673, 0.4565, 0.8834], ["O", 0.5981, 0.5247, 0.9158], ["Sc", 0.3149, 0.7222, 0.8804], ["Sc", 0.4781, 0.3419, 0.833], ["Ca", 0.2121, 0.1223, 0.8791], ["O", 0.3534, 0.6779, 0.9585], ["O", 0.9797, 0.9899, 0.6756], ["O", 0.0175, 0.0023, 0.9637], ["O", 0.6779, 0.8524, 0.6212], ["Ca", 0.0275, 0.8317, 0.9354], ["O", 0.1995, 0.4765, 0.7386], ["Ca", 0.1799, 0.0334, 0.6964], ["Sc", 0.3262, 0.6462, 0.7571], ["Sc", 0.362, 0.8587, 0.9419], ["O", 0.9256, 0.3521, 0.8582], ["O", 0.2221, 0.7141, 0.7807], ["O", 0.3336, 0.2805, 0.9128], ["Sc", 0.3393, 0.3485, 0.6423], ["Sc", 0.1757, 0.1698, 0.9427], ["Ca", 0.8183, 0.4162, 0.8232], ["O", 0.975, 0.3933, 0.794], ["Ca", 0.4545, 0.1401, 0.6457], ["O", 0.006, 0.27, 0.6775], ["Ca", 0.6883, 0.1312, 0.7495], ["O", 0.0781, 0.1331, 0.7286], ["O", 0.1646, 0.8441, 0.6217], ["Ca", 0.0029, 0.126, 0.6401], ["O", 0.8393, 0.5588, 0.8615], ["Sc", 0.493, 0.3536, 0.9421], ["O", 0.3214, 0.4839, 0.6672], ["O", 0.4396, 0.8086, 0.8485], ["Ca", 0.693, 0.4864, 0.6444], ["Ca", 0.3811, 0.4705, 0.8855], ["O", 0.1266, 0.6543, 0.6658], ["O", 0.5601, 0.5128, 0.8566], ["Ca", 0.4472, 0.0212, 0.8578], ["Sc", 0.8458, 0.5058, 0.9426], ["O", 0.824, 0.1635, 0.9621], ["Sc", 0.0144, 0.567, 0.7741], ["O", 0.5847, 0.2698, 0.8602], ["O", 0.4714, 0.9804, 0.6202], ["Sc", 0.303, 0.8158, 0.6455], ["O", 0.8568, 0.1742, 0.6198], ["O", 0.485, 0.8461, 0.6676], ["O", 0.8254, 0.5763, 0.6821], ["O", 0.9502, 0.5491, 0.7339], ["O", 0.199, 0.841, 0.9614], ["Ca", 0.8137, 0.0552, 0.8159], ["Ca", 0.5013, 0.6807, 0.6458], ["Sc", 0.0059, 0.5479, 0.8788], ["Sc", 0.8051, 0.5991, 0.7219], ["O", 0.0415, 0.1686, 0.8054], ["O", 0.9761, 0.4746, 0.964], ["Sc", 0.4937, 0.958, 0.7001], ["Ca", 0.1357, 0.4757, 0.6465], ["O", 0.2701, 0.0416, 0.8407], ["Sc", 0.748, 0.2202, 0.8769], ["O", 0.7391, 0.3443, 0.9101]]}, "definitions": "The barrier for holes is the channel's valence edge less the insulator's, and that for electrons is the insulator's conduction edge less the channel's. By our own rule, the glass's valence edge passes over one filled level for every 20 anions, which in oxides usually puts it 0.2 to 0.7 eV under the highest, and with nitrogen can put it further. Its conduction edge passes over up to as many empty levels that are spread over fewer than ten atoms.", "run_times": ["r²SCAN and HSE06 on the channel's crystal (4 atoms): 11 s on 16 vCPUs (Intel Xeon).", "melt, quench and vibrations of the glass with PET-MAD, 6 runs (110 atoms): 2,380 to 2,466 s each on 4 vCPUs (AMD EPYC).", "r²SCAN relaxation of the glass in the DFT code, 6 runs (110 atoms): 155 to 842 s each on 16 vCPUs (Intel Xeon).", "levels of the glass in the DFT code, once with HSE06 and twice with dielectric-dependent PBE0, 6 runs (110 atoms): 459 to 2,198 s each on 16 vCPUs (Intel Xeon).", "melt and quench of the insulator on the channel with PET-MAD, 10 runs (287 atoms): 1,112 to 1,714 s each on 16 vCPUs (AMD EPYC, Intel Xeon).", "r²SCAN relaxation of the stack in the DFT code, 10 runs (377 atoms): 511 to 2,278 s each on 16 vCPUs (Intel Xeon)."]}